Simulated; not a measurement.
{"formula": "Cu4Au5Zn", "space_group": "P4/mmm", "property": "relaxed structure and formation energy", "method": {"name": "r²SCAN", "program": "our DFT code", "known_error": "On alloys and other crystals with few anions or none in our tests, it missed measured formation enthalpies by 0.05 eV per atom and volumes by 1.5% on average. Its competing phases and elements may have used any of our builds. Put on one zero, their energies agreed within 0.13 meV per atom in nine of ten, but about one magnetic run in fifty ended in another state."}, "notes": ["The values with spin–orbit coupling rest on a further run, with no atom moved. All the others leave it out. In our tests on six compounds, our DFT code and VASP differed by 0.01 eV per atom on average in the coupling's effect on the formation energy.", "The hull is built from a list of measured and predicted phases of these elements, in the same method. Most of those were relaxed by a learned potential and then loosely by DFT, which in a few left the potential's cell as it was.", "In our tests the cohesive energies of 22 transition metals missed by 0.4 eV per atom on average, and a compound carries its elements' errors in proportion.", "The states at the Fermi level are averaged over about 0.1 eV.", "A label such as Cu1 counts that element's sites, in the structure's order.", "The formation energy is relative to fcc Cu, fcc Au and hcp Zn.", "Our list of phases has no other structure of this formula, so none was compared."], "structure": {"cell": {"a": 2.942, "c": 17.019}, "sites": [["Cu", "2g", 0, 0, 0.0988], ["Cu", "2g", 0, 0, 0.296], ["Au", "1c", 0.5, 0.5, 0], ["Au", "2h", 0.5, 0.5, 0.1976], ["Au", "2h", 0.5, 0.5, 0.3966], ["Zn", "1b", 0, 0, 0.5]], "relaxed_in": "r²SCAN", "before_relaxation": {"source": "a calculated one from the Alexandria database", "space_group": "P4/mmm", "cell": {"a": 3.069, "c": 16.236}, "sites": [["Cu", "2g", 0, 0, 0.0986], ["Cu", "2g", 0, 0, 0.2956], ["Au", "1c", 0.5, 0.5, 0], ["Au", "2h", 0.5, 0.5, 0.1972], ["Au", "2h", 0.5, 0.5, 0.3964], ["Zn", "1b", 0, 0, 0.5]]}}, "values": {"formation_energy_eV_per_atom": -0.087, "energy_above_hull_meV_per_atom": 7, "cohesive_energy_eV_per_atom": 3.5, "band_gap_eV": 0.0, "states_at_fermi_level_per_eV_per_atom": 0.28, "unenhanced_sommerfeld_coefficient_mJ_per_K2_per_mol_of_atoms": 0.65, "density_g_per_cm3": 14.7, "volume_Å3_per_atom": 14.73, "magnetic_order": "none", "formation_energy_with_spin_orbit_eV_per_atom": -0.098, "band_gap_with_spin_orbit_eV": 0.0, "states_at_fermi_level_with_spin_orbit_per_eV_per_atom": 0.29, "dimensions_of_bonding": 3, "is_polar": false, "nearest_neighbours_Å": {"Cu–Au": 2.67, "Au–Zn": 2.73}, "neighbours": {"Cu1": "8 Au (4 at 2.67 and 4 at 2.68 Å) and 4 Cu at 2.94 Å", "Cu2": "8 Au (4 at 2.67 and 4 at 2.69 Å) and 4 Cu at 2.94 Å", "Au1": "8 Cu at 2.67 Å and 4 Au at 2.94 Å", "Au2": "8 Cu (4 at 2.67 and 4 at 2.68 Å) and 4 Au at 2.94 Å", "Au3": "4 Cu at 2.69 Å, 4 Zn at 2.73 Å and 4 Au at 2.94 Å [cuboctahedron]", "Zn": "8 Au at 2.73 Å and 4 Zn at 2.94 Å [cuboctahedron]"}, "shortest_distances_of_other_pairs_Å": {"Cu–Zn": 3.47}, "lowest_mixture_of_other_formulas": [{"formula": "CuAu", "space_group": "P4/mmm", "share_of_atoms": 0.6, "formation_energy_eV_per_atom": -0.055, "structure_is_from": "the Materials Project"}, {"formula": "CuAu2Zn", "space_group": "Fm-3m", "share_of_atoms": 0.4, "formation_energy_eV_per_atom": -0.153, "structure_is_from": "the Materials Project"}], "energy_above_that_mixture_meV_per_atom": 7}, "notes_on_the_results": {"notes": ["DFT reaches this structure both by itself and after a learned potential has taken the relaxation's first steps. No distortion of lower symmetry was looked for, except any that an order of spins or orbitals brings, so the crystal may be unstable against one.", "No lower state came from starting with parallel spins."]}, "run_times": {"relaxation_and_ground_state": ["The learned potential PET-MAD, first guess at the structure, which DFT may not use (10 atoms): 17 s on 4 vCPUs (AMD EPYC).", "Our DFT code, r²SCAN single point, 6 runs (10 atoms): from 9 s (242 k-points, light settings) to 21 s (576 k-points) on 4 vCPUs (AMD EPYC), summing to 93 s.", "Our DFT code, r²SCAN relaxation, 2 runs (10 atoms): 11 s (576 k-points, 5 steps) and 15 s (324 k-points, 8 steps) on 16 vCPUs (AMD EPYC).", "Our DFT code, r²SCAN relaxation, 2 runs (10 atoms, 98 k-points): 12 s (2 steps) and 20 s (9 steps) on 4 vCPUs (AMD EPYC).", "Our DFT code, r²SCAN single point with band energies (10 atoms, 507 k-points, bands at 169 k-points): 14 s on 16 vCPUs (AMD EPYC).", "Our DFT code, r²SCAN single point with density of states (10 atoms, 162 k-points, 1,296-point k-mesh for the density of states): 27 s on 4 vCPUs (AMD EPYC).", "Our DFT code, r²SCAN+SOC single point with density of states (10 atoms, 162 k-points, 1,296-point k-mesh for the density of states): 37 s on 16 vCPUs (AMD EPYC).", "Together these used 32 vCPU-minutes."]}}